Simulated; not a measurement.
{"fragment": "C2", "formula": "C2", "face": "NiSi(010)", "about": "Part of a network of reactions for the thermal atomic layer deposition of NiSi on itself. The slab was cut from the crystal at rev-vdW-DF2's lattice (a = 5.156, b = 3.364, c = 5.600 Å), and is 6.7 Å thick, with its lowest 40% of atoms held and Ni and Si outermost. In rev-vdW-DF2 its surface energy is 16% above that of the lowest face that was tried, (111), at chemical potentials midway between those of the film's equilibria with its two neighbouring solids. In rev-vdW-DF2's tests of this slab with Cl, CO and an adatom, a finer k-mesh than the energies' moved an energy of adsorption by up to 0.01 eV (0.9%), a wider cell (where the site was the same) by 0.05 eV (3.9%), and more held layers by 0.03 eV (2.3%), where the percentages are of those energies' mean size. Large adsorbates in the wide cell also shift the top atoms sideways, by up to 0.5 Å, which those tests don't cover. ", "method": "Plane-wave PAW DFT. rev-vdW-DF2 made the structures and vibrations, from starts that learned potentials proposed, and r²SCAN+rVV10, optB88-vdW and RPBE are single points on those structures. optB88-vdW is close kin to rev-vdW-DF2, so their agreement shows little, and RPBE has no dispersion, so it binds large fragments too weakly. A star marks what is adsorbed. Each fragment is alone in its cell on a clean face, where a film that grows is crowded and rough. Energies are electronic, with no zero-point energy unless they say so. The slab is Ni40Si40, with its lowest 32 atoms held, in a cell of 1.16 nm² by 20 Å, with a dipole correction. Its k-mesh is 2×2 shifted for structures and 3×3 shifted for energies, which are extrapolated from a Gaussian smearing of 0.2 eV. Each energy had a search for lower electronic states. rev-vdW-DF2's also tested for a magnet, and the other methods have spin only where it found one. Free molecules and solids were relaxed in rev-vdW-DF2 too, in cells and meshes of their own, and each method has one cutoff for them and the slab. Atoms count as bonded within 1.22 times the sum of their covalent radii plus 0.1 Å, and hollows of different stacking aren't told apart. Wavenumbers are with the slab held still, so by the reduced mass the stretch of a bond to one of its atoms is too low, by up to about half where that atom is much the lighter.", "search": "The learned potential PET-MAD relaxed 40 starts, which were made by docking it at random sites. It then tried 16 changes to the lowest. Another learned potential relaxed 48 more starts. DFT relaxed 2 of the proposed structures.", "known_errors": ["Against 9 binding energies of H, O and small molecules on Ru, Rh and Ir, derived from measurements, the mean absolute error was 0.33 eV (29% of the mean size) in rev-vdW-DF2, 0.49 (43%) in r²SCAN+rVV10, 0.33 (29%) in optB88-vdW and 0.29 (25%) in RPBE. In rev-vdW-DF2, all of them were too strong. RPBE's error is mostly that of NH₃ and two alkanes, which it binds too weakly or not at all. In rev-vdW-DF2, 7 differences between them of over 0.2 eV (0.61 on average) were 25% off, and 100% had the right sign. So rev-vdW-DF2 missed our pass mark (0.2 eV and 25%, with differences under 50% off and 85% right in sign). Trends between faces are barely tested. No measured case had a halogen, a precursor or a large ligand, or was on Mo or a compound.", "No measured case had B, Si, P, a bare cluster or a C–C scission, and the error in an energy of formation grows with each atom.", "A random 75 early fragments were searched again, about three times as hard and from another seed. In rev-vdW-DF2 that found a state over 0.1 eV lower (3% of a mean formation energy) in 6 of them, by at most 0.8 eV. The larger ones among them had had about 50 to 65 starts on PET-MAD, where later ones have 112."], "formation_energy_eV": {"reaction": "2 CH4(g) → C2* + 4 H2(g)", "rev-vdW-DF2": 3.64, "r²SCAN+rVV10": 3.81, "optB88-vdW": 3.59, "RPBE": 4.22, "range": "0.63 eV, 17% of their mean size (0.22 eV without RPBE)", "signs": "agree"}, "formation_energy_per_atom_eV": {"rev-vdW-DF2": 1.82, "r²SCAN+rVV10": 1.91, "optB88-vdW": 1.79, "RPBE": 2.11}, "in_rev-vdW-DF2": {"bonded": "C to 2 Ni and 1 Si; C to 1 Ni and 1 Si", "bonds_to_the_slab_Å": {"C1–Si(s)": [1.85], "C1–Ni(s)": [2.0, 2.29], "C2–Si(s)": [1.84], "C2–Ni(s)": [2.01]}, "own_bonds_Å": {"C1–C2": 1.31}, "bader_charge_e": -1.76, "bader_charges_e": {"C1": -0.87, "C2": -0.89}, "work_function_eV": {"clean": 5.01, "with_it": 4.97}, "d_band_centre_of_the_bonded_atoms_when_clean_eV": -2.02, "largest_move_of_a_slab_atom_Å": 1.47, "wavenumbers_cm-1": "193 275 377 422 606 1605", "poses_and_their_eV_above_it_on_the_structures_mesh": [["C to 2 Ni and 1 Si; C to 1 Ni and 1 Si", 0.0], ["C to 2 Ni; C to 1 Ni and 1 Si", 0.53]], "structure_Å": "C1 0.00 0.00 0.60; C2 0.46 -1.22 0.70; Ni(s) -0.15 -0.07 -1.68; Si(s) -1.50 0.94 0.04; Ni(s) 1.90 0.00 0.00; Si(s) 0.48 -3.06 0.56"}, "notes_on_the_results": {"doubts": ["It moves an atom of the slab by 1.47 Å, so it doesn't simply lie on the face as that was cut."]}, "run_times": ["a search for a fragment's poses with the learned potential PET-MAD (82 atoms): 131 s on 16 vCPUs (AMD EPYC).", "relaxations with a learned potential, and not DFT (82 atoms): 6 s on one shared H100.", "rev-vdW-DF2 relaxation of a slab, 3 runs (80 to 82 atoms): 40 to 97 s each on 16 vCPUs (AMD EPYC, Intel Xeon).", "rev-vdW-DF2 single point on a slab, with a search for lower electronic states, 3 runs (80 to 82 atoms): 25 to 783 s each on 16 vCPUs (AMD EPYC, Intel Xeon).", "r²SCAN+rVV10 single point on a slab, with a search for lower electronic states, 2 runs (80 to 82 atoms): 101 to 361 s each on 16 vCPUs (AMD EPYC, Intel Xeon).", "optB88-vdW single point on a slab, with a search for lower electronic states, 2 runs (80 to 82 atoms): 36 to 42 s each on 16 vCPUs (AMD EPYC).", "RPBE single point on a slab, with a search for lower electronic states, 2 runs (80 to 82 atoms): 29 to 56 s each on 16 vCPUs (AMD EPYC, Intel Xeon).", "rev-vdW-DF2 force constants of an adsorbate by finite differences in the DFT code (82 atoms): 453 s on 16 vCPUs (Intel Xeon)."]}